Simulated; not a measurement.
{"formula": "LiPaCl5", "space_group": "C2/c", "property": "Bader charges", "method": {"name": "r²SCAN+rVV10, with Bader's analysis of the density", "program": "our DFT code", "known_error": "In our tests on over 100 crystals, our DFT code's and VASP's mean charges of an element differed by 0.01 e in the median, and by about 0.3 e at most, in perchlorates, where our DFT code's match a calculation with all the electrons."}, "notes": ["A Bader charge is not an oxidation state: in a salt it's usually smaller, and in an alloy it also counts how the atoms share the space.", "Our own script averages the atoms' charges, and gives any maximum of the density on a bond between two like atoms of a non-metal or metalloid to those atoms.", "The values leave out spin–orbit coupling.", "The remaining notes are on the crystal's structure and ground state.", "Few compounds of Pa have been made, so a missing competing phase is likelier than usual.", "A partly filled 5f shell has several states in r²SCAN, and a calculation can end in one that is up to 0.1 eV per atom above the lowest, with another gap and another ranking of the magnetic orders.", "r²SCAN puts the filled 5f levels of protactinium too high and the empty ones too low, so the real gap may be much wider than r²SCAN's, as it was by 1.5 to 2 eV in our tests of three dioxides.", "With spin–orbit coupling a gap in r²SCAN+rVV10 is usually too narrow, so it needn't be nearer the real one than the gap without.", "r²SCAN+rVV10 can choose the wrong magnetic order, or give one to a crystal that really has none."], "caution": "The crystal's structure or ground state is in some doubt; see the notes after the results.", "structure": {"cell": {"a": 10.344, "b": 9.012, "c": 10.196, "beta": 118.53}, "sites": [["Li", "4e", 0, 0.1549, 0.25], ["Pa", "4c", 0.25, 0.25, 0], ["Cl", "4e", 0, 0.6655, 0.25], ["Cl", "8f", 0.123, 0.3138, 0.1614], ["Cl", "8f", 0.1624, 0.0262, 0.4688]], "relaxed_in": "r²SCAN+rVV10", "starting_structure": "a calculated one from the Alexandria database"}, "values": {"mean_charges_e": {"Li": 0.91, "Pa": 2.51, "Cl": -0.68}, "mean_basin_volumes_Å3": {"Li": 3.7, "Pa": 19.8, "Cl": 35.6}}, "ground_state": {"method": "r²SCAN+rVV10", "program": "our DFT code", "energy_above_hull_meV_per_atom": 71, "magnetic_order": "antiferromagnetic", "kind_of_order_is_decided_in_this_method": false}, "notes_on_the_results": {"notes": ["The basins leave out 3% of the cell, where the density is under 0.001 electrons per bohr³.", "The remaining notes are on the crystal's structure and ground state.", "The ground state's moments on protactinium are the spins alone, without the orbital moments that spin–orbit coupling brings. The real moments on protactinium, and their order, may be quite different, or they may vanish.", "The magnetic order is undecided, since the lowest states are too close to rank with confidence.", "The gap depends on the order: in r²SCAN+rVV10 and on the same k-points, another state, with a net moment of 1.0 μB per formula unit, has a gap that is 0.16 eV narrower."]}, "run_times": {"this_property": ["Our DFT code, r²SCAN+rVV10 single point with Bader charges (14 atoms, 96 k-points, spin-polarised): 80 s on 16 vCPUs (Intel Xeon)."]}}